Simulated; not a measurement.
{"formula": "Rb2USb2Se6", "space_group": "C2/m", "property": "band gap", "method": {"name": "HSE06, without phonons or spin–orbit coupling", "program": "dft", "known_error": "We have no test on such magnets, and in our tests on four magnetic dioxides of actinides HSE06 missed the measured gap by 0.3 eV on average."}, "notes": ["Whether the gap is direct is judged in the zone of the magnetic cell, which is twice as large as the crystal's primitive cell and folds its bands.", "Spin–orbit coupling, which is left out, splits a partly filled f shell, and may change this gap markedly.", "The remaining notes are on the crystal's structure and ground state.", "A partly filled 5f shell has several states in r²SCAN, and a calculation can end in one that is up to 0.1 eV per atom above the lowest, with another gap and another ranking of the magnetic orders.", "The ground state's moments on uranium are the spins alone, without the orbital moments that spin–orbit coupling brings. The real moments on uranium, and their order, may be quite different, or they may vanish.", "r²SCAN puts the filled 5f levels of uranium too high and the empty ones too low, so the real gap may be much wider than r²SCAN's.", "r²SCAN+rVV10 can choose the wrong magnetic order, or give one to a crystal that really has none."], "caution": "The crystal's structure or ground state is in some doubt; see the notes after the results.", "values": {"band_gap_eV": 1.95, "gap_type": "indirect", "least_direct_gap_eV": 2.0, "band_gap_with_spin_orbit_eV": null}, "structure": {"cell": {"a": 7.233, "b": 12.492, "c": 8.4, "beta": 107.04}, "sites": [["Rb", "4g", 0, 0.1681, 0], ["U", "2c", 0, 0, 0.5], ["Sb", "4h", 0, 0.3302, 0.5], ["Se", "4i", 0.2626, 0, 0.3073], ["Se", "8j", 0.2338, 0.1648, 0.6958]], "relaxed_in": "r²SCAN+rVV10", "starting_structure": "a calculated one from the Alexandria database"}, "ground_state": {"method": "r²SCAN+rVV10", "program": "dft", "energy_above_hull_meV_per_atom": 14, "band_gap_eV": 0.97, "band_gap_with_spin_orbit_eV": 0.63, "magnetic_order": "antiferromagnetic"}, "notes_on_the_results": {"notes": ["HSE06 with spin–orbit coupling isn't set up here for magnets. The change that the coupling makes in r²SCAN+rVV10 would leave a gap of 1.61 eV, but what it does to this partly filled shell there needn't hold in HSE06.", "The remaining notes are on the crystal's structure and ground state.", "The spins lie 7.2 Å or more apart and hardly couple, so they would be paramagnetic at all but the lowest temperatures.", "The ground state's band edges weren't searched for again with spin–orbit coupling, so its gap with that may be too wide."]}, "run_times": {"this_property": ["HSE06 single point with band energies, 2 runs (22 atoms, 12 k-points, bands at 7 k-points, spin-polarised): 30 to 43 min each on 32 vCPUs (Intel Xeon).", "PBEsol+U single point, 2 runs (22 atoms, 4 k-points, spin-polarised): 35 s to 6.7 min each on 4 vCPUs (Intel Xeon).", "PBEsol+U search for the lowest filling of the orbitals (22 atoms, 4 k-points, spin-polarised, light settings): 5.1 min on 4 vCPUs (AMD EPYC).", "Together these used 40 vCPU-hours."]}}